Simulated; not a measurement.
{"formula": "SiTeS", "space_group": "P2_1/c", "property": "one free layer's structure and bands, and the energy to peel it off the crystal", "method": {"name": "r²SCAN+rVV10, with HSE06 for the gap that is marked so", "program": "dft", "known_error": "In our tests its exfoliation energies lay within the wide scatter of measurements for three crystals and 35% under the one measurement for a fourth, the gaps of 11 monolayers were on average a fifth narrower than tunnelling spectra give on a substrate (which itself narrows them), and the ionisation energies of three dichalcogenides were within 0.15 eV of the usual values on a substrate, so that with the narrow gaps their affinities came out 0.4 to 0.6 eV too large, while wide-gap BN's ionisation energy was 1.5 eV too small. Those tests were all without HSE06."}, "notes": ["X lies along the layer's a, and Y along its b.", "The layer's other figures leave out spin–orbit coupling.", "The shortest contact between the crystal's layers is Te–S.", "The layer was relaxed with about 14 Å of vacuum between its images, keeping its symmetry, and wasn't tested for distortions or unstable vibrations. Its cell is converged to about 0.3% by its stress, with any steps made between relaxations in fixed cells.", "The space group and the ground state are the bulk crystal's, as are the sizes of the errors in the later notes, though their warnings about the method hold for the layer too.", "The remaining notes are on the crystal's structure and ground state.", "The gap in r²SCAN+rVV10 is typically 20 to 30% too narrow, by our tests."], "caution": "Some of these results are doubtful; see the notes after them.", "structure": {"free_layer": {"layer_group_in_its_standard_setting": "p2_1/b11", "cell": {"a": 6.693, "b": 7.767, "gamma": 90.0}, "columns": ["element", "x", "y", "height_Å"], "atoms": [["Si", 0.0736, 0.3736, -0.868], ["Si", 0.5736, 0.1264, -0.868], ["Si", 0.4264, 0.8736, 0.868], ["Si", 0.9264, 0.6264, 0.868], ["Te", 0.4148, 0.3838, -1.917], ["Te", 0.9148, 0.1162, -1.917], ["Te", 0.0852, 0.8838, 1.917], ["Te", 0.5852, 0.6162, 1.917], ["S", 0.4381, 0.8813, -1.276], ["S", 0.9381, 0.6187, -1.276], ["S", 0.0619, 0.3813, 1.276], ["S", 0.5619, 0.1187, 1.276]], "relaxed_in": "r²SCAN+rVV10"}, "bulk_crystal": {"cell": {"a": 7.453, "b": 7.689, "c": 6.668, "beta": 113.81}, "sites": [["Si", "4e", 0.1302, 0.1245, 0.1345], ["Te", "4e", 0.2852, 0.1142, 0.5475], ["S", "4e", 0.1845, 0.6217, 0.5176]], "relaxed_in": "r²SCAN+rVV10", "starting_structure": "a calculated one, made by putting other elements into a structure from the Materials Project or the Crystallography Open Database and relaxing it with the learned potential PET-OMat"}}, "values": {"exfoliation_energy_meV_per_Å2": 13.2, "exfoliation_energy_meV_per_atom": 57, "layer_band_gap_eV": 2.37, "layer_gap_is_direct": null, "layer_least_direct_gap_eV": 2.38, "layer_least_direct_gap_at": "a point 0.9 of the way from Γ to X", "layer_band_gap_hse06_eV": 2.9, "layer_band_gap_with_spin_orbit_eV": 2.32, "layer_ionisation_energy_eV": 5.87, "layer_electron_affinity_eV": 3.5, "layer_magnetic_order": "none", "layer_thickness_between_outermost_nuclei_Å": 3.83, "layer_strain_when_freed_percent": {"least": 0.4, "greatest": 1.0}, "layer_spacing_in_the_crystal_Å": 6.82, "shortest_contact_between_layers_Å": 3.84}, "ground_state": {"method": "r²SCAN+rVV10", "program": "dft", "energy_above_hull_meV_per_atom": 28, "magnetic_order": "none"}, "notes_on_the_results": {"notes": ["The layer's gap comes out indirect, with its valence top at Γ and its conduction bottom at a point 0.9 of the way from Γ to X, but by under 0.1 eV, too little for the method to settle.", "In HSE06, by the DFT code, at the same positions and without spin–orbit coupling, the layer's gap is 2.90 eV, direct or nearly so. The crystal's gap in HSE06 is 2.68 eV.", "In the DFT code's r²SCAN+rVV10, the layer's gap is 2.32 eV with spin–orbit coupling and 2.37 eV without.", "The remaining notes are on the crystal's structure and ground state.", "The crystal's relaxation moved far from the starting structure."]}, "run_times": {"this_property": ["r²SCAN+rVV10 single point, 18 runs (12 atoms): from 12 s (48 k-points) to 32 s (12 k-points, cell with vacuum) on 4 vCPUs, summing to 5.8 min.", "r²SCAN+rVV10 relaxation in a fixed cell, 4 runs (12 atoms, 12 k-points, cell with vacuum): from 27 s (4 steps) to 3.4 min (5 steps) on 16 vCPUs, summing to 6.2 min.", "r²SCAN+rVV10 single point with band energies, 8 runs (12 atoms, 12 k-points, cell with vacuum): from 12 s (bands at 20 k-points) to 21 s (bands at 10 k-points) on 16 vCPUs, summing to 2.2 min.", "HSE06 single point with band energies (12 atoms, 8 k-points, bands at 4 k-points, cell with vacuum): 1.9 min on 32 vCPUs (AMD EPYC).", "HSE06 single point with band energies (12 atoms, 36 k-points, bands at 3 k-points): 2.0 min on 16 vCPUs (AMD EPYC).", "r²SCAN+rVV10+SOC single point with band energies (12 atoms, 9 k-points, bands at 16 k-points, cell with vacuum): 65 s on 16 vCPUs (AMD EPYC).", "Together these used 4.5 vCPU-hours."]}}